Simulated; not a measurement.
{"formula": "Ag4P2S7", "space_group": "C2/c", "property": "point defect", "of": {"defect": "As on S's site", "site": ["S", "4e", 0, -0.0024, 0.25]}, "method": {"name": "HSE06 supercell at one k-point, with the atoms held where r²SCAN left them after a search in PBEsol, and corrected for its size", "program": "VASP 6.6.1, with our DFT code for the band gap and the permittivities, and pydefect 0.10.1 for the correction"}, "notes": ["Only the nearest neighbours are listed, so longer bonds may be left out.", "The remaining notes are on the crystal's structure and ground state.", "r²SCAN puts Cu's and Ag's filled d levels too high, so such a compound's gap is typically 0.6 to 1.1 eV too narrow, and can close."], "caution": "Some of these results are doubtful; see the notes after them.", "structure": {"cell": {"a": 10.881, "b": 6.547, "c": 16.333, "beta": 106.73}, "sites": [["Ag", "8f", 0.0394, 0.2153, 0.0538], ["Ag", "8f", 0.2421, 0.2084, 0.662], ["P", "8f", 0.1088, 0.1779, 0.8567], ["S", "4e", 0, -0.0024, 0.25], ["S", "8f", 0.0047, 0.3654, 0.5993], ["S", "8f", 0.1731, 0.064, 0.4359], ["S", "8f", 0.2439, 0.1786, 0.1766]], "relaxed_in": "r²SCAN", "starting_structure": "a measured one from the Crystallography Open Database"}, "values": {"host_band_gap_eV": 2.9, "stable_charges": [1, 0, -1], "transition_levels": [{"charges": "+1/0", "above_valence_band_eV": 0.22, "below_conduction_band_eV": 2.68}, {"charges": "0/-1", "above_valence_band_eV": 1.07, "below_conduction_band_eV": 1.83}]}, "ground_state": {"method": "r²SCAN", "program": "our DFT code", "energy_above_hull_meV_per_atom": 0, "magnetic_order": "none"}, "notes_on_the_results": {"notes": ["Charges from +1 to −1 were calculated, in a supercell of 78 atoms whose images lie 10.9 Å apart. There, at one mean-value k-point, away from Γ, VASP relaxed eleven defect structures with PBEsol, and then, with r²SCAN, the best at each charge that the defect held. A relaxation stops, often at its first step in the second functional, once it is predicted to gain under 4 meV more in the first or 8 meV in the second, and that gain is counted. One that runs out of steps may have up to 50 meV left. The size correction (after Kumagai and Oba) uses a static permittivity of 8.6 to 11.7 by axis. Of three sites it is on the one that is lowest at a charge of −1, by 0.25 and 0.47 eV in PBEsol. Its other charges were started only there, and on another site its levels may differ. Of the four sites that S has, only three were calculated.", "VASP then ran HSE06 on three of the defect's structures and on the perfect cell, with the atoms held. Those are the states that were stable in r²SCAN or might become so, and the hybrid hasn't tested any other charge. The valence-band top is the perfect cell's highest level, moved by r²SCAN's step from its k-point to the true top, and the gap of 2.9 eV is HSE06's by our DFT code.", "As the Fermi level rises through the gap, the defect's charge goes from +1 to 0, then −1. (+1/0) lies 0.22 eV above the valence-band top and 2.68 eV below the conduction-band bottom. (0/−1) lies 1.07 eV above the valence-band top and 1.83 eV below the conduction-band bottom.", "Counting from the valence-band top, the study from r²SCAN's energies, in the same gap, has (+1/0) at 0.45 eV; (0/−1) at 1.15 eV.", "At a charge of −1, it has 2 P at 2.28 Å and 2 Ag at 3.05 Å, where S had 2 P at 2.14 Å, and lies 0.3 Å off the site. At a charge of 0, with one unpaired electron and 55% of the atoms' spin on one As, it has 2 P at 2.32 Å and 2 Ag at 3.11 to 3.16 Å, where S had 2 P at 2.14 Å. At a charge of +1, it has 2 P at 2.32 Å and 2 Ag at 2.60 to 3.10 Å, where S had 2 P at 2.14 Å, and lies 0.6 Å off the site.", "HSE06 often makes so wide a gap too narrow, by a few tenths of an eV or, in the widest, by over 2 eV, so levels may lie further from one edge or both than is given, and one just inside the true gap may be missed."], "on_the_method": {"known_error": "Only two deep acceptors' levels were checked, which were 0.06 and 0.13 eV deeper than measured."}}, "run_times": {"this_property": ["Our DFT code, r²SCAN single point (26 atoms, 15 k-points): 15 s on 4 vCPUs (AMD EPYC).", "Our DFT code, HSE06 single point with band energies (26 atoms, 15 k-points, bands at 2 k-points): 4.5 min on 16 vCPUs (AMD EPYC).", "Our DFT code, r²SCAN single point with band energies (26 atoms, 36 k-points, bands at 4 k-points): 11 s on 16 vCPUs (AMD EPYC).", "Our DFT code, r²SCAN DFPT Γ-point phonons, permittivity and Born charges with their ground state (26 atoms, 32 k-points, further k-points of its own for the field's response): 2.5 min on 16 vCPUs (AMD EPYC).", "pydefect, finite-size charge corrections, 12 runs: 2 to 3 s each on 4 vCPUs, summing to 29 s.", "Its runs, timed or not, include those on the perfect crystal, and the semilocal search for the defect's structures."]}}